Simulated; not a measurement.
{"material": "Pm-3m ScAl₃(100) on I4/mmm TiAl₃(001)", "family": "joints between two conductors", "design": {"substrate": "TiAl3", "film": "ScAl3", "fit": 1}, "method": "One abrupt interface between two stoichiometric slabs in vacuum, at 0 K, with the film strained to the substrate. Indices are on the axes of each space group's standard setting. Each crystal was relaxed beforehand in r²SCAN+rVV10 in VASP. The learned potential PET-MAD ranked its faces and endings, and with D3 chose the arrangement, and but for magnetic metals and some other magnets set the film's thinning and inner displacements and each slab's far face, which DFT holds as they are. r²SCAN+rVV10 in our DFT code (PAW, 480 eV, dipole correction) relaxed up to 6 Å on each side of the interface, and the same atoms of each slab alone, for up to three pairs of endings. The values are those of the pair with the highest work of separation less the cost of its two cuts, which is the potential's less what the bare slabs gain in DFT.", "check_against_measurements": {"summary": "The works were compared with published values for 30 pairs. The 6 pairs of solid elements, whose values rest on estimated surface energies, were 0.27 J/m² off (root mean square), but the 24 of a metal on a carbide, nitride or boride, mostly measured as liquid drops and then raised by 28% (the median by which the solid metals' calculated surface energies exceed their liquids' measured surface tensions), were 1.3 J/m² too high on average, and their differences hardly beat predicting none (1.15 against 1.26 J/m²). The work functions of 41 faces, nearly all of elements, were 0.31 eV off, and 0.11 eV too low on average. Works between other compounds, and the distance, are unchecked. About a fifth of the library was added after this comparison: most of its magnets, ordered alloys and semimetals, every crystal of over 24 atoms, and those with Pr, Nd or a noble gas.", "properties": {"work of separation": {"bar": "missed, with an error in a change of 1.18 J/m², against a bar of 0.45 and 1.44 for predicting no change", "least_change_taken_as_resolved": "1.45 J/m²"}, "contact potential": {"bar": "missed, with an error in a change of 0.41 eV, against a bar of 0.30 and 0.82 for predicting no change", "least_change_taken_as_resolved": "0.45 eV"}}}, "warnings": ["Nothing tests how far the two crystals would react in time, or whether this interface could be grown. Other faces, endings or oxygen contents can give very different values."], "substrate": {"formula": "TiAl3", "space_group": "I4/mmm", "lattice_lengths_A": [3.816, 3.816, 8.548], "face": "(001)", "cells_in_the_ending": 1, "outer_planes_before_relaxing": "TiAl, Al₂ at 2.1 Å", "on_the_relaxed_bare_face": "each element's outermost atom lies at a depth of 0.0 Å for Al and 0.1 Å for Ti", "bare_work_function_eV": 4.33}, "film": {"formula": "ScAl3", "space_group": "Pm-3m", "lattice_lengths_A": [4.079, 4.079, 4.079], "face": "(100)", "cells_in_the_ending": 1, "outer_planes_before_relaxing": "Al₂, ScAl at 2.0 Å", "on_the_relaxed_bare_face": "each element's outermost atom lies at a depth of 0.0 Å for Al and 2.1 Å for Sc", "note": "The lattice lengths are the unstrained crystal's, and the bare levels the strained film's.", "bare_work_function_eV": 4.38}, "fit": "8 cells of ScAl₃(100) on 9 of TiAl₃(001), with [01-1] along [100], in 131.0 Å² and 204 atoms; the film is strained by −0.8% and −0.8% in the plane and +0.7% along its normal", "values": {"work_of_separation_J_per_m2": 3.05, "shortest_distance_across_A": 2.57, "contact_potential_eV": 0.05}, "standard_errors": {}, "definitions": {"work_of_separation_J_per_m2": "The energy to part the interface into two relaxed slabs, with the film still strained.", "shortest_distance_across_A": "The shortest distance between an atom of the substrate and one of the film.", "contact_potential_eV": "The film's work function less the substrate's, on the bare faces that join."}, "search": ["the learned potential PET-MAD, with D3's dispersion, relaxed 32 placings of 4 pairs of endings, and has a work of separation of 3.20 J/m² for this one", "TiAl₃ ends, before relaxing and in one cell of its face, in TiAl, Al₂ at 2.1 Å", "ScAl₃ ends, before relaxing and in one cell of its face, in Al₂, ScAl at 2.0 Å"], "other_endings": ["in the same DFT with ScAl₃ ending in ScAl, Al₂ at 2.0 Å, which ranks 0.40 J/m² behind: contact potential −0.61 eV and work of separation 2.61 J/m², with a bare work function of 3.73 eV for ScAl₃ and Al–Al nearest across (its joined cell's furthest atom, of Al, moved 0.28 Å)", "in the same DFT with TiAl₃ ending in Al₂, TiAl at 2.1 Å, which ranks 0.66 J/m² behind: contact potential +0.16 eV and work of separation 2.36 J/m², with a bare work function of 4.22 eV for TiAl₃ and Al–Al nearest across (its joined cell's furthest atom, of Al, moved 0.25 Å)"], "bonding": "shortest distance across 2.57 Å (Al–Al, the film's atom first); contacts within 1.17 times their covalent radii and 0.7 Å of both atoms' shortest: Al–Al 9.2 per nm² at 2.57–2.73 Å, Al–Ti 18.3 per nm² at 2.63–3.11 Å", "structure": {"cell_A": [[11.447, 0.0, 0.0], [0.0, 11.447, 0.0], [0.0, 0.0, 38.4]], "symbols": "Al Al Ti Al Al Al Ti Al Al Al Ti Al Al Al Ti Al Al Al Ti Al Al Al Ti Al Al Al Ti Al Al Al Ti Al Al Al Ti Al Al Al Ti Al Al Al Ti Al Al Al Ti Al Al Al Ti Al Al Al Ti Al Al Al Ti Al Al Al Ti Al Al Al Ti Al Al Al Ti Al Al Al Ti Al Al Al Ti Al Al Al Ti Al Al Al Ti Al Al Al Ti Al Al Al Ti Al Al Al Ti Al Al Al Ti Al Al Al Ti Al Sc Al Al Al Sc Al Al Al Sc Al Al Al Sc Al Al Al Sc Al Al Al Sc Al Al Al Sc Al Al Al Sc Al Al Al Sc Al Al Al Sc Al Al Al Sc Al Al Al Sc Al Al Al Sc Al Al Al Sc Al Al Al Sc Al Al Al Sc Al Al Al Sc Al Al Al Sc Al Al Al Sc Al Al Al Sc Al Al Al Sc Al Al Al Sc Al Al Al Sc Al Al Al Sc Al Al Al", "substrate_atoms": 108, "positions_from_the_learned_potential_A": [[1.91, 3.82, 7.64], [3.82, 1.91, 7.64], [3.82, 3.81, 9.68], [1.91, 1.91, 9.74], [3.82, 1.91, 11.82], [1.91, 3.82, 11.82], [1.91, 1.91, 13.96], [3.82, 3.8, 13.93], [1.91, 3.78, 16.05], [3.82, 1.91, 16.1], [0.08, 11.36, 18.2], [1.98, 1.91, 18.15], [1.91, 7.63, 7.64], [3.82, 5.72, 7.64], [3.82, 7.63, 9.68], [1.91, 5.72, 9.74], [3.82, 5.72, 11.82], [1.91, 7.63, 11.82], [1.9, 5.71, 13.94], [3.81, 7.63, 13.88], [1.91, 7.63, 15.98], [3.82, 5.73, 15.99], [0.08, 3.89, 18.2], [1.93, 5.74, 17.83], [1.91, 0.0, 7.64], [3.82, 9.54, 7.64], [3.82, 11.45, 9.68], [1.91, 9.54, 9.74], [3.82, 9.54, 11.82], [1.91, 0.0, 11.82], [1.9, 9.55, 13.93], [3.82, 0.01, 13.92], [1.91, 0.03, 16.05], [3.82, 9.53, 15.98], [0.18, 7.63, 18.33], [1.93, 9.52, 17.83], [5.72, 3.82, 7.64], [7.63, 1.91, 7.64], [7.63, 3.81, 9.68], [5.72, 1.91, 9.74], [7.63, 1.91, 11.82], [5.72, 3.82, 11.82], [5.72, 1.91, 13.96], [7.64, 3.8, 13.96], [5.72, 3.78, 16.06], [7.65, 1.91, 16.15], [3.81, 11.27, 18.33], [5.64, 1.9, 18.15], [5.72, 7.63, 7.64], [7.63, 5.72, 7.64], [7.63, 7.63, 9.68], [5.72, 5.72, 9.74], [7.63, 5.72, 11.82], [5.72, 7.63, 11.82], [5.73, 5.71, 13.94], [7.64, 7.63, 13.93], [5.72, 7.63, 15.99], [7.66, 5.73, 16.05], [3.82, 3.99, 18.33], [5.7, 5.74, 17.84], [5.72, 0.0, 7.64], [7.63, 9.54, 7.64], [7.63, 11.45, 9.68], [5.72, 9.54, 9.74], [7.63, 9.54, 11.82], [5.72, 0.0, 11.82], [5.73, 9.55, 13.93], [7.64, 0.01, 13.96], [5.72, 0.03, 16.05], [7.66, 9.53, 16.05], [3.81, 7.63, 18.19], [5.7, 9.52, 17.84], [9.54, 3.82, 7.64], [0.0, 1.91, 7.64], [0.0, 3.81, 9.68], [9.54, 1.91, 9.74], [11.45, 1.91, 11.82], [9.54, 3.82, 11.82], [9.54, 1.91, 13.97], [11.43, 3.8, 13.96], [9.54, 3.79, 16.16], [11.42, 1.91, 16.15], [7.55, 11.36, 18.2], [9.54, 1.9, 18.52], [9.54, 7.63, 7.64], [0.0, 5.72, 7.64], [0.0, 7.63, 9.68], [9.54, 5.72, 9.74], [11.45, 5.72, 11.82], [9.54, 7.63, 11.82], [9.54, 5.72, 13.96], [11.44, 7.63, 13.92], [9.54, 7.63, 16.11], [11.41, 5.73, 16.06], [7.55, 3.89, 18.2], [9.54, 5.8, 18.15], [9.54, 0.0, 7.64], [0.0, 9.54, 7.64], [0.0, 11.45, 9.68], [9.54, 9.54, 9.74], [11.45, 9.54, 11.82], [9.54, 0.0, 11.82], [9.54, 9.54, 13.96], [11.43, 0.01, 13.96], [9.54, 0.02, 16.15], [11.41, 9.53, 16.05], [7.46, 7.63, 18.32], [9.54, 9.46, 18.15], [0.95, 1.91, 30.74], [0.95, 10.49, 30.76], [2.38, 0.48, 28.72], [10.97, 0.48, 28.72], [0.95, 1.9, 26.64], [0.95, 10.49, 26.65], [2.41, 0.46, 24.6], [10.98, 0.46, 24.63], [1.0, 1.91, 22.67], [0.95, 10.49, 22.55], [2.15, 0.44, 20.41], [10.91, 0.53, 20.67], [6.67, 1.91, 30.74], [6.67, 10.49, 30.76], [8.11, 0.48, 28.72], [5.24, 0.48, 28.72], [6.67, 1.9, 26.64], [6.67, 10.49, 26.65], [8.09, 0.46, 24.63], [5.21, 0.46, 24.6], [6.62, 1.9, 22.67], [6.67, 10.49, 22.55], [8.16, 0.53, 20.67], [5.47, 0.43, 20.41], [9.53, 10.49, 30.74], [9.53, 7.63, 30.76], [10.97, 9.06, 28.72], [8.1, 9.06, 28.72], [9.53, 10.49, 26.64], [9.54, 7.63, 26.65], [10.98, 9.03, 24.6], [8.09, 9.03, 24.6], [9.53, 10.44, 22.67], [9.53, 7.63, 22.43], [11.0, 9.28, 20.41], [8.05, 9.29, 20.41], [0.95, 7.63, 30.74], [0.95, 4.77, 30.76], [2.38, 6.2, 28.72], [10.97, 6.2, 28.72], [0.95, 7.63, 26.64], [0.95, 4.77, 26.65], [2.39, 6.21, 24.55], [10.98, 6.23, 24.6], [0.92, 7.63, 22.47], [0.95, 4.77, 22.55], [2.41, 6.24, 20.31], [11.01, 5.97, 20.41], [3.81, 10.49, 30.74], [3.81, 7.63, 30.76], [5.24, 9.06, 28.72], [2.38, 9.06, 28.72], [3.81, 10.49, 26.64], [3.81, 7.63, 26.65], [5.23, 9.05, 24.55], [2.39, 9.05, 24.55], [3.81, 10.52, 22.47], [3.81, 7.63, 22.43], [5.2, 9.02, 20.31], [2.4, 9.03, 20.3], [6.67, 7.63, 30.74], [6.67, 4.77, 30.76], [8.11, 6.2, 28.72], [5.24, 6.2, 28.72], [6.67, 7.63, 26.64], [6.67, 4.77, 26.65], [8.09, 6.22, 24.6], [5.23, 6.21, 24.55], [6.7, 7.63, 22.47], [6.67, 4.77, 22.56], [8.06, 5.97, 20.41], [5.2, 6.23, 20.31], [9.53, 4.77, 30.74], [9.53, 1.91, 30.76], [10.97, 3.34, 28.72], [8.1, 3.34, 28.72], [9.53, 4.77, 26.64], [9.54, 1.9, 26.65], [10.98, 3.35, 24.63], [8.09, 3.35, 24.63], [9.53, 4.82, 22.67], [9.53, 1.9, 22.61], [10.91, 3.28, 20.67], [8.16, 3.28, 20.68], [3.81, 4.77, 30.74], [3.81, 1.91, 30.76], [5.24, 3.34, 28.72], [2.38, 3.34, 28.72], [3.81, 4.77, 26.64], [3.81, 1.9, 26.65], [5.21, 3.35, 24.6], [2.41, 3.35, 24.6], [3.81, 4.74, 22.47], [3.81, 1.91, 22.43], [5.47, 3.38, 20.41], [2.15, 3.38, 20.41]], "relaxed_positions_A": [[1.91, 3.82, 7.64], [3.82, 1.91, 7.64], [3.82, 3.81, 9.68], [1.91, 1.91, 9.74], [3.82, 1.91, 11.82], [1.91, 3.82, 11.82], [1.91, 1.91, 13.97], [3.82, 3.8, 13.94], [1.91, 3.78, 16.06], [3.82, 1.91, 16.11], [0.08, 11.37, 18.22], [1.98, 1.91, 18.17], [1.91, 7.63, 7.64], [3.82, 5.72, 7.64], [3.82, 7.63, 9.68], [1.91, 5.72, 9.74], [3.82, 5.72, 11.82], [1.91, 7.63, 11.82], [1.9, 5.71, 13.95], [3.82, 7.63, 13.9], [1.91, 7.63, 15.99], [3.82, 5.72, 15.99], [0.08, 3.89, 18.22], [1.93, 5.74, 17.88], [1.91, 0.0, 7.64], [3.82, 9.54, 7.64], [3.82, 11.45, 9.68], [1.91, 9.54, 9.74], [3.82, 9.54, 11.82], [1.91, 0.0, 11.82], [1.9, 9.55, 13.95], [3.82, 0.01, 13.94], [1.91, 0.03, 16.06], [3.82, 9.54, 15.99], [0.15, 7.63, 18.35], [1.93, 9.52, 17.87], [5.72, 3.82, 7.64], [7.63, 1.91, 7.64], [7.63, 3.81, 9.68], [5.72, 1.91, 9.74], [7.63, 1.91, 11.82], [5.72, 3.82, 11.82], [5.72, 1.91, 13.97], [7.64, 3.8, 13.97], [5.72, 3.78, 16.06], [7.65, 1.91, 16.16], [3.81, 11.29, 18.35], [5.65, 1.91, 18.17], [5.72, 7.63, 7.64], [7.63, 5.72, 7.64], [7.63, 7.63, 9.68], [5.72, 5.72, 9.74], [7.63, 5.72, 11.82], [5.72, 7.63, 11.82], [5.73, 5.71, 13.95], [7.64, 7.63, 13.94], [5.72, 7.63, 15.99], [7.66, 5.72, 16.06], [3.81, 3.97, 18.35], [5.7, 5.74, 17.88], [5.72, 0.0, 7.64], [7.63, 9.54, 7.64], [7.63, 11.45, 9.68], [5.72, 9.54, 9.74], [7.63, 9.54, 11.82], [5.72, 0.0, 11.82], [5.73, 9.55, 13.95], [7.64, 0.01, 13.97], [5.72, 0.03, 16.06], [7.66, 9.54, 16.06], [3.81, 7.63, 18.22], [5.7, 9.52, 17.88], [9.54, 3.82, 7.64], [0.0, 1.91, 7.64], [0.0, 3.81, 9.68], [9.54, 1.91, 9.74], [11.45, 1.91, 11.82], [9.54, 3.82, 11.82], [9.54, 1.91, 13.98], [11.43, 3.8, 13.97], [9.54, 3.79, 16.16], [11.42, 1.91, 16.16], [7.55, 11.37, 18.22], [9.54, 1.91, 18.53], [9.54, 7.63, 7.64], [0.0, 5.72, 7.64], [0.0, 7.63, 9.68], [9.54, 5.72, 9.74], [11.45, 5.72, 11.82], [9.54, 7.63, 11.82], [9.54, 5.72, 13.97], [11.44, 7.63, 13.94], [9.54, 7.63, 16.11], [11.42, 5.72, 16.06], [7.55, 3.89, 18.22], [9.54, 5.79, 18.17], [9.54, 0.0, 7.64], [0.0, 9.54, 7.64], [0.0, 11.45, 9.68], [9.54, 9.54, 9.74], [11.45, 9.54, 11.82], [9.54, 0.0, 11.82], [9.54, 9.54, 13.97], [11.43, 0.01, 13.97], [9.54, 0.02, 16.16], [11.42, 9.54, 16.06], [7.48, 7.63, 18.35], [9.54, 9.47, 18.17], [0.95, 1.91, 30.8], [0.95, 10.5, 30.82], [2.38, 0.48, 28.78], [10.96, 0.48, 28.78], [0.95, 1.91, 26.7], [0.95, 10.49, 26.71], [2.41, 0.46, 24.65], [10.98, 0.46, 24.68], [0.99, 1.91, 22.72], [0.95, 10.5, 22.59], [2.15, 0.45, 20.47], [10.91, 0.53, 20.7], [6.67, 1.91, 30.8], [6.67, 10.5, 30.82], [8.11, 0.48, 28.78], [5.24, 0.48, 28.78], [6.67, 1.91, 26.7], [6.67, 10.49, 26.71], [8.09, 0.46, 24.68], [5.21, 0.46, 24.65], [6.63, 1.91, 22.72], [6.67, 10.49, 22.59], [8.16, 0.53, 20.7], [5.47, 0.45, 20.47], [9.53, 10.5, 30.8], [9.53, 7.64, 30.82], [10.97, 9.07, 28.78], [8.1, 9.07, 28.78], [9.53, 10.49, 26.7], [9.53, 7.63, 26.71], [10.98, 9.03, 24.65], [8.09, 9.03, 24.65], [9.53, 10.45, 22.72], [9.53, 7.63, 22.47], [10.99, 9.29, 20.47], [8.07, 9.29, 20.47], [0.95, 7.63, 30.8], [0.95, 4.77, 30.82], [2.38, 6.21, 28.78], [10.96, 6.21, 28.78], [0.95, 7.63, 26.7], [0.95, 4.77, 26.71], [2.39, 6.21, 24.6], [10.98, 6.23, 24.65], [0.93, 7.63, 22.5], [0.95, 4.77, 22.59], [2.41, 6.23, 20.36], [10.99, 5.97, 20.47], [3.81, 10.5, 30.8], [3.81, 7.64, 30.82], [5.24, 9.07, 28.78], [2.38, 9.07, 28.78], [3.81, 10.49, 26.7], [3.81, 7.63, 26.71], [5.23, 9.05, 24.6], [2.39, 9.05, 24.6], [3.81, 10.51, 22.5], [3.81, 7.63, 22.43], [5.21, 9.03, 20.36], [2.4, 9.04, 20.36], [6.67, 7.63, 30.8], [6.67, 4.77, 30.82], [8.11, 6.21, 28.78], [5.24, 6.21, 28.78], [6.67, 7.63, 26.7], [6.67, 4.77, 26.71], [8.09, 6.23, 24.65], [5.23, 6.21, 24.6], [6.69, 7.63, 22.5], [6.67, 4.77, 22.59], [8.07, 5.97, 20.47], [5.21, 6.23, 20.36], [9.53, 4.77, 30.8], [9.53, 1.91, 30.82], [10.97, 3.34, 28.78], [8.1, 3.34, 28.78], [9.53, 4.77, 26.7], [9.53, 1.91, 26.71], [10.98, 3.35, 24.68], [8.09, 3.35, 24.68], [9.53, 4.81, 22.72], [9.53, 1.91, 22.67], [10.91, 3.28, 20.7], [8.16, 3.28, 20.7], [3.81, 4.77, 30.8], [3.81, 1.91, 30.82], [5.24, 3.34, 28.78], [2.38, 3.34, 28.78], [3.81, 4.77, 26.7], [3.81, 1.91, 26.71], [5.21, 3.35, 24.65], [2.41, 3.35, 24.65], [3.81, 4.75, 22.5], [3.81, 1.91, 22.47], [5.47, 3.37, 20.47], [2.15, 3.37, 20.47]], "largest_force_eV_per_A": 0.017}, "run_times": ["structure search with the learned potential PET-MAD and D3 (204 atoms): 304 s on 16 vCPUs (AMD EPYC).", "r²SCAN+rVV10 relaxation of a slab in our DFT code, 7 runs (96 to 204 atoms): 47 to 599 s each on 16 vCPUs (AMD EPYC, Intel Xeon).", "r²SCAN+rVV10 single point of a slab in our DFT code, 7 runs (96 to 204 atoms): 45 to 510 s each on 16 vCPUs (AMD EPYC, Intel Xeon)."]}